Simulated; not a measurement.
{"formula": "ScZrPdZn", "space_group": "P4mm", "property": "optical response and colour of a metal", "method": {"name": "r²SCAN", "program": "dft", "known_error": "In our tests on 21 metals, its reflectance near 633 nm missed the measured one by 4 percentage points in the median, but by 19 to 28 in copper, TiN and AuAl₂, and in an earlier test by 38 in VN."}, "notes": ["The spectrum is that of independent particles, without local fields or spin–orbit coupling. The free electrons' damping isn't calculated, but taken as 0.1 eV. The transitions between bands are smeared by 0.1 eV, and their lifetimes, which would smooth peaks and dips, are left out.", "A reflectance is a flat surface's at normal incidence, and the colour is that of its mirror reflection in daylight. They and ε are means over polarisations. The film is free-standing and has that mean ε, and the sunlight is AM1.5G. The sphere is far smaller than the wavelength, and a value for a range is a mean over photon energy.", "The lowest plasmon is taken as the first energy at which ε₁ rises through zero with an ε₂ under 2, or under 5 if that zero is sharp. The strongest peak of energy loss can lie far higher. Over 8 eV ε₁ often grazes zero, so the plasmon can be many eV wide, and another zero could have counted. Its energy hasn't been tested against measurement."], "structure": {"cell": {"a": 3.32, "c": 6.629}, "sites": [["Sc", "1a", 0, 0, 0], ["Zr", "1a", 0, 0, 0.4978], ["Pd", "1b", 0.5, 0.5, 0.2433], ["Zn", "1b", 0.5, 0.5, 0.7498]], "relaxed_in": "r²SCAN", "starting_structure": "a calculated one from the Alexandria database"}, "values": {"unscreened_plasma_energy_of_free_electrons_eV": 3.29, "least_unscreened_plasma_energy_over_polarisations_eV": 2.83, "polarisation_of_plasmon_and_onset": "across c", "lowest_plasmon_eV": 12.98, "interband_onset_eV": null, "reflectance_percent": {"450 nm": 43, "550 nm": 52, "633 nm": 58, "650 nm": 58}, "permittivity_at_633_nm": {"ε1": -5.0, "ε2": 17}, "interband_ε2": {"0.5 eV": 59, "0.75 eV": 59, "1 eV": 45, "1.25 eV": 31, "1.5 eV": 22, "2 eV": 16, "3 eV": 9.6, "5 eV": 9.8}, "plasmonic_quality_−ε1/ε2_at_633_nm": 0.3, "colour_CIELAB": {"L*": 77, "a*": 2, "b*": 9, "C*": 9}, "sunlight_absorbed_by_an_opaque_piece_percent": 42, "daylight_through_a_10_nm_film_percent": 32, "width_of_hyperbolic_range_eV": 0.0, "absorption_of_a_small_sphere_in_water_um2_per_um3": {"400 to 700 nm": 21, "700 to 1350 nm": 5.4}, "mean_interband_ε2_from_800_to_2500_nm": 42}, "ground_state": {"method": "r²SCAN", "program": "dft", "energy_above_hull_meV_per_atom": 60, "magnetic_order": "none"}, "notes_on_the_results": {"notes": ["The free electrons' plasma energy is 3.29 eV (3.5 across c and 2.8 along c). The plasmon is given for light polarised across c, where the crystal conducts best. That polarisation's ε₁ first rises through zero at 2.79 eV, but with an ε₂ of 9.7 that is too damped to count as a plasmon. The lowest zero that is sharp, or has little loss, is the plasmon at 12.98 eV.", "Up to 8 eV, the mean ε₂ of the transitions between bands has a local peak of 11 at 5.5 eV. For light polarised across c, the ε₂ of the transitions between bands is already over 1 at 0.3 eV, the lowest energy that is looked at, so no onset is given. A clear window, in which it stays under 1 just above the plasmon, is looked for only where the plasmon lies under 5 eV.", "At 633 nm, depending on the polarisation, it reflects 56% across c and 62% along c, a contrast of 6 points.", "The absorption of a small sphere of it in water has no strong, clear peak between 0.5 and 5 eV, but rises to 44 μm² per μm³ by 5 eV. The sphere's plasmon needs ε₁ near −3.5 and a small ε₂.", "From 0.42 eV to 0.87 eV, ε₁ is negative for one polarisation and positive for another, and that is the widest of several such stretches. But to count as hyperbolic it has to be larger in size than ε₂ in both, and no such range is 0.05 eV wide. Within that stretch it comes nearest at 0.56 eV, where ε is −14 + 62i across c and 11 + 55i along c."]}, "run_times": {"this_property": ["r²SCAN single point with independent-particle optics (4 atoms, 810 k-points, 405-point k-mesh for the optics, 66 bands, k·p interpolation between the k-points): 55 s on 4 vCPUs (Intel Xeon)."]}}